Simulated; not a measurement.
{"material": "Pm-3m SrTl(110) on I4₁md NbP(001)", "family": "joints between two conductors", "design": {"substrate": "NbP", "film": "SrTl", "fit": 1}, "method": "One abrupt interface between two stoichiometric slabs in vacuum, at 0 K, with the film strained to the substrate. Indices are on the axes of each space group's standard setting. Each crystal was relaxed beforehand in r²SCAN+rVV10 in VASP. The learned potential PET-MAD ranked its faces and endings, and with D3 chose the arrangement, and but for magnetic metals and some other magnets set the film's thinning and inner displacements and each slab's far face, which DFT holds as they are. On earlier builds of our DFT code (PAW, 480 eV, dipole correction), r²SCAN+rVV10 first relaxed up to 6 Å on each side of the interface, and the same atoms of each slab alone, for up to three pairs of endings. The reported pair is the one that then had the highest work of separation less the cost of its two cuts, which is the potential's less what the bare slabs gain in DFT. The (001) of NbP is cut with its metal outermost. Wherever its bare slab's outer plane isn't yet wholly of P, the method starts that slab again with its outer bilayer slid and turned over, so that each Nb lies over an atom of P in the next bilayer, and each P over one of Nb. The film is then joined to the substrate again. PET-MAD, with D3, tries 48 placings of the two relaxed slabs as rigid bodies, and r²SCAN+rVV10 relaxes the best. That cell ends 0.36 J/m² below the first, so it's reported, and its positions from the learned potential are that placing's. In the reported joined cell, NbP's outer plane is wholly of P. The other bare slab is the search's own, and may not be its lowest.", "check_against_measurements": {"summary": "The works were compared with published values for 30 pairs. The 6 pairs of solid elements, whose values rest on estimated surface energies, were 0.27 J/m² off (root mean square), but the 24 of a metal on a carbide, nitride or boride, mostly measured as liquid drops and then raised by 28% (the median by which the solid metals' calculated surface energies exceed their liquids' measured surface tensions), were 1.3 J/m² too high on average, and their differences hardly beat predicting none (1.15 against 1.26 J/m²). The work functions of 41 faces, nearly all of elements, were 0.31 eV off, and 0.11 eV too low on average. Works between other compounds, and the distance, are unchecked. About a fifth of the library was added after this comparison: most of its magnets, ordered alloys and semimetals, every crystal of over 24 atoms, and those with Pr, Nd or a noble gas.", "properties": {"work of separation": {"bar": "missed, with an error in a change of 1.18 J/m², against a bar of 0.45 and 1.44 for predicting no change", "least_change_taken_as_resolved": "1.45 J/m²"}, "contact potential": {"bar": "missed, with an error in a change of 0.41 eV, against a bar of 0.30 and 0.82 for predicting no change", "least_change_taken_as_resolved": "0.45 eV"}}}, "warnings": ["Nothing tests how far the two crystals would react in time, or whether this interface could be grown. Other faces, endings or oxygen contents can give very different values."], "caution": "Some of these results are doubtful; see the notes after them.", "substrate": {"formula": "NbP", "space_group": "I4_1md", "lattice_lengths_A": [3.334, 3.334, 11.399], "face": "(001)", "cells_in_the_ending": 1, "outer_planes_before_relaxing": "Nb, P at 0.9 Å, Nb at 2.8 Å", "on_the_relaxed_bare_face": "each element's outermost atom lies at a depth of 0.0 Å for P and 0.9 Å for Nb", "bare_work_function_eV": 4.58}, "film": {"formula": "SrTl", "space_group": "Pm-3m", "lattice_lengths_A": [4.033, 4.033, 4.033], "face": "(110)", "cells_in_the_ending": 1, "outer_planes_before_relaxing": "SrTl, SrTl at 2.9 Å", "on_the_relaxed_bare_face": "each element's outermost atom lies at a depth of 0.0 Å for Sr and 0.3 Å for Tl", "note": "The lattice lengths are the unstrained crystal's, and the bare levels the strained film's.", "bare_work_function_eV": 3.11}, "fit": "3 cells of SrTl(110) on 6 of NbP(001), with [1-11] along [010], in 66.7 Å² and 90 atoms; the film is strained by +1.3% and −4.5% in the plane and +0.7% along its normal", "values": {"work_of_separation_J_per_m2": 1.42, "shortest_distance_across_A": 2.93, "contact_potential_eV": -1.47}, "standard_errors": {}, "definitions": {"work_of_separation_J_per_m2": "The energy to part the interface into two relaxed slabs, with the film still strained.", "shortest_distance_across_A": "The shortest distance between an atom of the substrate and one of the film.", "contact_potential_eV": "The film's work function less the substrate's, on the bare faces that join."}, "search": ["the learned potential PET-MAD, with D3's dispersion, relaxed 32 placings, and has a work of separation of 2.45 J/m² for the first joined cell, against its own bare slabs", "NbP ends, before relaxing and in one cell of its face, in Nb, P at 0.9 Å, Nb at 2.8 Å", "SrTl ends, before relaxing and in one cell of its face, in SrTl, SrTl at 2.9 Å"], "other_endings": [], "bonding": "shortest distance across 2.93 Å (Tl–P, the film's atom first); contacts within 1.17 times their covalent radii and 0.7 Å of both atoms' shortest: Tl–P 1.5 per nm² at 2.93 Å, Sr–P 12.0 per nm² at 3.02–3.30 Å, Sr–Nb 4.5 per nm² at 3.28–3.65 Å, Tl–Nb 4.5 per nm² at 3.30–3.44 Å", "structure": {"cell_A": [[6.669, 0.0, 0.0], [0.0, 10.003, 0.0], [0.0, 0.0, 40.32]], "symbols": "P Nb P Nb P Nb P Nb P Nb P Nb P Nb P Nb P Nb P Nb P Nb P Nb P Nb P Nb P Nb P Nb P Nb P Nb P Nb P Nb P Nb P Nb P Nb P Nb P Nb P Nb P Nb P Nb P Nb P Nb Sr Tl Sr Tl Sr Tl Sr Tl Sr Tl Sr Tl Sr Tl Sr Tl Sr Tl Sr Tl Sr Tl Sr Tl Sr Tl Sr Tl Sr Tl", "substrate_atoms": 60, "positions_from_the_learned_potential_A": [[1.67, 1.66, 6.99], [3.34, 3.33, 7.87], [0.0, 1.66, 9.81], [1.67, 3.33, 10.77], [0.0, 0.0, 12.66], [1.67, 1.67, 13.61], [1.67, 0.0, 15.5], [3.33, 1.67, 16.39], [3.33, 1.67, 19.1], [5.0, 6.67, 18.23], [1.67, 4.99, 6.99], [3.34, 6.66, 7.87], [0.0, 4.99, 9.81], [1.67, 6.66, 10.77], [0.0, 3.33, 12.66], [1.67, 5.0, 13.61], [1.67, 3.33, 15.5], [3.33, 5.0, 16.39], [6.67, 1.67, 19.1], [5.0, 3.33, 18.23], [1.67, 8.33, 6.99], [3.34, 9.99, 7.87], [0.0, 8.33, 9.81], [1.67, 10.0, 10.77], [0.0, 6.67, 12.66], [1.67, 8.34, 13.61], [1.67, 6.67, 15.5], [3.33, 8.34, 16.39], [6.67, 5.0, 19.1], [1.67, 3.33, 18.23], [5.0, 1.66, 6.99], [0.0, 3.33, 7.87], [3.34, 1.66, 9.81], [5.0, 3.33, 10.77], [3.33, 0.0, 12.66], [5.0, 1.67, 13.61], [5.0, 0.0, 15.5], [0.0, 1.67, 16.39], [6.67, 8.34, 19.1], [1.67, 10.0, 18.23], [5.0, 4.99, 6.99], [0.0, 6.66, 7.87], [3.34, 4.99, 9.81], [5.0, 6.66, 10.77], [3.33, 3.33, 12.66], [5.0, 5.0, 13.61], [5.0, 3.33, 15.5], [0.0, 5.0, 16.39], [3.33, 8.34, 19.1], [1.67, 6.67, 18.23], [5.0, 8.33, 6.99], [0.0, 9.99, 7.87], [3.34, 8.33, 9.81], [5.0, 10.0, 10.77], [3.33, 6.67, 12.66], [5.0, 8.34, 13.61], [5.0, 6.67, 15.5], [0.0, 8.34, 16.39], [3.33, 5.0, 19.1], [5.0, 10.0, 18.23], [6.24, 3.31, 33.33], [2.91, 3.31, 32.98], [1.8, 1.65, 30.2], [0.69, 4.98, 30.49], [6.24, 3.32, 27.4], [2.91, 3.32, 27.4], [1.8, 1.65, 24.6], [0.69, 4.98, 24.34], [6.24, 3.31, 21.49], [2.91, 3.31, 21.82], [1.8, 6.65, 33.33], [5.13, 6.65, 32.98], [4.02, 4.98, 30.2], [2.91, 8.32, 30.49], [1.79, 6.65, 27.4], [5.13, 6.65, 27.4], [4.02, 4.98, 24.6], [2.92, 8.32, 24.34], [1.8, 6.65, 21.49], [5.13, 6.65, 21.82], [4.02, 9.98, 33.33], [0.69, 9.98, 32.98], [6.24, 8.32, 30.2], [5.14, 1.65, 30.49], [4.02, 9.99, 27.4], [0.68, 9.99, 27.4], [6.25, 8.32, 24.6], [5.14, 1.65, 24.34], [4.02, 9.98, 21.49], [0.69, 9.98, 21.82]], "relaxed_positions_A": [[1.67, 1.66, 6.99], [3.34, 3.33, 7.87], [0.0, 1.66, 9.81], [1.67, 3.33, 10.77], [0.0, 0.0, 12.66], [1.67, 1.67, 13.61], [1.67, 0.0, 15.51], [3.33, 1.67, 16.39], [3.35, 1.66, 19.11], [5.0, 6.67, 18.28], [1.67, 4.99, 6.99], [3.34, 6.66, 7.87], [0.0, 4.99, 9.81], [1.67, 6.66, 10.77], [0.0, 3.33, 12.66], [1.67, 5.0, 13.61], [1.66, 3.33, 15.51], [3.34, 4.99, 16.37], [6.65, 1.65, 19.14], [4.99, 3.36, 18.24], [1.67, 8.33, 6.99], [3.34, 9.99, 7.87], [0.0, 8.33, 9.81], [1.67, 10.0, 10.77], [0.0, 6.67, 12.66], [1.67, 8.34, 13.61], [1.67, 6.67, 15.49], [3.34, 8.34, 16.39], [6.69, 5.04, 19.2], [1.67, 3.34, 18.29], [5.0, 1.66, 6.99], [0.0, 3.33, 7.87], [3.34, 1.66, 9.81], [5.0, 3.33, 10.77], [3.33, 0.0, 12.66], [5.0, 1.67, 13.61], [5.0, 0.01, 15.5], [0.01, 1.67, 16.4], [6.68, 8.31, 19.14], [1.66, 10.0, 18.29], [5.0, 4.99, 6.99], [0.0, 6.66, 7.87], [3.34, 4.99, 9.81], [5.0, 6.66, 10.77], [3.33, 3.33, 12.66], [5.0, 5.0, 13.61], [5.0, 3.33, 15.51], [-0.01, 4.99, 16.4], [3.32, 8.31, 19.17], [1.66, 6.68, 18.12], [5.0, 8.33, 6.99], [0.0, 9.99, 7.87], [3.34, 8.33, 9.81], [5.0, 10.0, 10.77], [3.33, 6.67, 12.66], [5.0, 8.34, 13.61], [5.0, 6.67, 15.51], [-0.0, 8.34, 16.37], [3.32, 5.04, 19.11], [5.02, 9.97, 18.2], [6.25, 3.31, 33.23], [2.92, 3.31, 32.87], [1.8, 1.65, 30.09], [0.7, 4.99, 30.39], [6.25, 3.32, 27.29], [2.91, 3.32, 27.29], [1.82, 1.65, 24.43], [0.68, 5.04, 24.48], [6.32, 3.3, 21.64], [2.96, 3.36, 21.48], [1.8, 6.65, 33.23], [5.14, 6.65, 32.87], [4.03, 4.98, 30.09], [2.92, 8.32, 30.39], [1.8, 6.65, 27.29], [5.13, 6.65, 27.29], [4.0, 4.97, 24.41], [2.91, 8.28, 24.44], [1.77, 6.66, 21.4], [5.09, 6.64, 21.58], [4.03, 9.98, 33.23], [0.69, 9.98, 32.87], [6.25, 8.32, 30.09], [5.14, 1.65, 30.39], [4.02, 9.99, 27.29], [0.69, 9.99, 27.29], [6.25, 8.33, 24.41], [5.15, 1.64, 24.53], [3.98, 10.01, 21.58], [0.69, 9.96, 21.54]], "largest_force_eV_per_A": 0.044}, "notes_on_the_results": {"warnings": ["The joined cell has rearranged, moving an atom of Nb in NbP by 2.0 Å, and another search could end elsewhere.", "Alone, the slab of NbP has rearranged, moving an atom of Nb by 2.0 Å, much as in the joined cell. Its bare levels are that slab's, and the work is measured against it.", "The new slab is one more start, and not a search of the face's reconstructions, and the second joined cell is one more placing. A lower joined cell would have a higher work, and could have another line-up and dipole. The comparison with measurements had each search's own bare slabs and joined cell, so it doesn't test a work that is found this way."]}, "run_times": ["structure search with the learned potential PET-MAD and D3 (90 atoms): 109 s on 16 vCPUs (AMD EPYC).", "r²SCAN+rVV10 relaxation of a slab in our DFT code, 2 runs (60 to 90 atoms): 128 to 170 s each on 16 vCPUs (AMD EPYC, Intel Xeon).", "r²SCAN+rVV10 single point of a slab in our DFT code, 3 runs (30 to 90 atoms): 27 to 178 s each on 16 vCPUs (AMD EPYC).", "r²SCAN+rVV10 relaxation of a slab in our DFT code (30 atoms): 64 s on 16 vCPUs (Intel Xeon).", "r²SCAN+rVV10 single point of a slab in our DFT code, 2 runs (90 atoms): 74 to 100 s each on 16 vCPUs (AMD EPYC).", "r²SCAN+rVV10 single point of a slab in our DFT code, 3 runs (30 to 60 atoms): 30 to 144 s each on 8 vCPUs (AMD EPYC, Intel Xeon).", "r²SCAN+rVV10 relaxation of a slab in our DFT code (60 atoms): 72 s on 8 vCPUs (AMD EPYC).", "search of a film's placings with the learned potential PET-MAD and D3 (90 atoms): 54 s on 16 vCPUs (Intel Xeon).", "r²SCAN+rVV10 relaxation of a slab in our DFT code (90 atoms): 105 s on 16 vCPUs (AMD EPYC)."]}